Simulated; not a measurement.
{"formula": "AgCu2RuF8", "space_group": "P-1", "property": "band gap", "method": {"name": "HSE06, without phonons or spin–orbit coupling", "program": "dft", "known_error": "In our tests on 44 magnetic insulators of 3d metals, HSE06 missed the measured gap, mostly an edge of absorption, by 0.7 eV on average, and was usually too wide."}, "notes": ["An atomic sphere holds only a third to three quarters of a 4d or 5d ion's spin.", "Coordinates of k are in the reciprocal axes of the conventional cell.", "The remaining notes are on the crystal's structure and ground state.", "r²SCAN can choose the wrong magnetic order, or give one to a crystal that really has none."], "caution": "The crystal's structure or ground state is in some doubt; see the notes after the results.", "values": {"band_gap_eV": 2.06, "gap_type": "direct", "valence_top_at": "zone-boundary point k = (0, 0.5, 0)", "conduction_bottom_at": "zone-boundary point k = (0, 0.5, 0)", "least_direct_gap_eV": 2.06, "sizes_of_the_largest_moments_within_atomic_spheres_μB": {"Cu": 0.81, "Ru": 0.68}}, "structure": {"cell": {"a": 4.781, "b": 4.806, "c": 6.945, "alpha": 82.88, "beta": 82.42, "gamma": 85.81}, "sites": [["Ag", "1a", 0, 0, 0], ["Cu", "2i", 0.4729, 0.4806, 0.238], ["Ru", "1b", 0, 0, 0.5], ["F", "2i", 0.2168, 0.8058, 0.7054], ["F", "2i", 0.2537, 0.838, 0.2822], ["F", "2i", 0.2511, 0.3127, 0.4687], ["F", "2i", 0.3044, 0.3493, 0.9833]], "relaxed_in": "r²SCAN", "starting_structure": "a calculated one from the Alexandria database"}, "ground_state": {"method": "r²SCAN", "program": "dft", "energy_above_hull_meV_per_atom": 51, "band_gap_eV": 0.14, "magnetic_order": "ferromagnetic", "kind_of_order_is_decided_in_this_method": false}, "notes_on_the_results": {"notes": ["Both edges belong to the minority spin.", "The remaining notes are on the crystal's structure and ground state.", "The magnetic order is undecided, since the lowest states are too close to rank with confidence.", "The gap depends on the order: in r²SCAN and on the same k-points, another state, with opposed spins and no net moment, has a gap that is 0.11 eV wider.", "The ground state leaves out spin–orbit coupling, which is strong on Ru, and can change or remove the moments, and with them the order and any gap."]}, "run_times": {"this_property": ["HSE06 single point with band energies, 2 runs (12 atoms, 60 k-points, spin-polarised): 59 s (bands at 7 k-points) and 65 s (bands at 9 k-points) on 16 vCPUs (AMD EPYC)."]}}